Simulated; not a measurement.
{"formula": "V12FeAl3", "space_group": "Pmmm", "property": "relaxed structure and formation energy", "method": {"name": "r²SCAN", "program": "dft", "known_error": "On magnetic metals in our tests, it missed measured formation enthalpies by 0.08 eV per atom and volumes by 2% on average. Its competing phases and elements may have used any of our builds. Put on one zero, their energies agreed within 0.13 meV per atom in nine of ten, but about one magnetic run in fifty ended in another state."}, "notes": ["A learned potential took the relaxation's first steps, and DFT finished it. No distortion of lower symmetry was looked for, except any that an order of spins or orbitals brings, so the crystal may be unstable against one.", "The hull is built from a list of measured and predicted phases of these elements, in the same method. Most of those were relaxed by a learned potential and then loosely by DFT, which in a few left the potential's cell as it was.", "In our tests the cohesive energies of 22 transition metals missed by 0.4 eV per atom on average, and a compound carries its elements' errors in proportion.", "The states at the Fermi level are averaged over about 0.1 eV.", "A label such as V1 counts that element's sites, in the structure's order.", "The formation energy is relative to bcc V, ferromagnetic bcc Fe and fcc Al.", "Our list of phases has no other structure of this formula, so none was compared.", "r²SCAN puts the magnetic metals Cr, Fe and Co too low in energy beside many of their compounds, so one that has been made can seem unstable, most of all where that element is among its competing phases. In our tests, the formation energies of CoSb, Co₂P, Zr₂Co, HfCo₂, FeGe, FeSi and Cr₃Si lay about 0.1 to 0.2 eV per atom above measured ones, but those of Pt's alloys with Cr or Fe (CrPt₃, FePt, FePt₃ and Fe₃Pt) lay about as far below.", "r²SCAN can give a metal moments that are too large, or that the real one lacks, and can choose the wrong order."], "values": {"formation_energy_eV_per_atom": -0.154, "energy_above_hull_meV_per_atom": 75, "cohesive_energy_eV_per_atom": 4.62, "band_gap_eV": 0.0, "states_at_fermi_level_per_eV_per_atom": 1.06, "unenhanced_sommerfeld_coefficient_mJ_per_K2_per_mol_of_atoms": 2.49, "density_g_per_cm3": 5.81, "volume_Å3_per_atom": 13.36, "magnetic_order": "ferrimagnetic", "kind_of_order_is_decided_in_this_method": true, "net_moment_μB_per_formula_unit": 2.25, "dimensions_of_bonding": 3, "is_polar": false, "nearest_neighbours_Å": {"V–V": 2.21, "V–Fe": 2.58, "V–Al": 2.63}, "neighbours": {"V1 and V3": "10 V (2 at 2.21 to 2.43 and 8 at 2.86 to 2.89 Å), 2 Fe at 2.61 to 2.64 Å and 2 Al at 2.66 to 2.69 Å", "V2 and V4": "10 V (2 at 2.31 to 2.50 and 8 at 2.89 to 2.99 Å) and 4 Al at 2.63 to 2.67 Å", "V5": "10 V (2 at 2.30 to 2.45 and 8 at 2.86 to 2.99 Å), 1 Fe at 2.58 Å and 3 Al (2 at 2.66 and 1 at 2.70 Å)", "Fe": "12 V (4 at 2.58, 4 at 2.61 and 4 at 2.64 Å) [distorted icosahedron]", "Al1 and Al2": "12 V at 2.63 to 2.70 Å [icosahedron]"}, "lowest_mixture_of_other_formulas": [{"formula": "V3Al", "space_group": "Fm-3m", "share_of_atoms": 0.75, "formation_energy_eV_per_atom": -0.278, "structure_is_from": "our own calculations"}, {"formula": "V3Fe", "space_group": "P4/mmm", "share_of_atoms": 0.25, "formation_energy_eV_per_atom": -0.085, "structure_is_by_analogy": true}], "energy_above_that_mixture_meV_per_atom": 75}, "structure": {"cell": {"a": 4.752, "b": 4.724, "c": 9.522}, "sites": [["V", "2m", 0, 0.2567, 0], ["V", "2n", 0, 0.2444, 0.5], ["V", "2s", 0.5, 0, 0.1162], ["V", "2s", 0.5, 0, 0.3685], ["V", "4x", 0.2582, 0.5, 0.2428], ["Fe", "1f", 0.5, 0.5, 0], ["Al", "1h", 0.5, 0.5, 0.5], ["Al", "2q", 0, 0, 0.2491]], "relaxed_in": "r²SCAN", "before_relaxation": {"source": "a calculated one from the Alexandria database", "space_group": "Pmmm", "cell": {"a": 4.748, "b": 4.75, "c": 9.552}, "sites": [["V", "2m", 0, 0.2559, 0], ["V", "2n", 0, 0.2399, 0.5], ["V", "2s", 0.5, 0, 0.1167], ["V", "2s", 0.5, 0, 0.3695], ["V", "4x", 0.2567, 0.5, 0.2399], ["Fe", "1f", 0.5, 0.5, 0], ["Al", "1h", 0.5, 0.5, 0.5], ["Al", "2q", 0, 0, 0.2495]]}}, "notes_on_the_results": {"notes": ["The relaxed crystal is itself among the listed phases, one from Alexandria."]}, "run_times": {"relaxation_and_ground_state": ["The learned potential PET-OMat, first guess at the structure, which DFT may not use (16 atoms): 10 s on 4 vCPUs (AMD EPYC).", "r²SCAN single point, 2 runs (16 atoms): 18 s (196 k-points, light settings) and 30 s (48 k-points, spin-polarised) on 4 vCPUs (AMD EPYC).", "r²SCAN single point, 22 runs: from 13 s (16 atoms, 196 k-points, spin-polarised, light settings) to 75 s (32 atoms, 224 k-points, spin-polarised) on 16 vCPUs (AMD EPYC), summing to 7.5 min.", "r²SCAN relaxation, 3 runs: from 18 s (16 atoms, 180 k-points, 6 steps) to 2.6 min (32 atoms, 224 k-points, spin-polarised, 5 steps) on 16 vCPUs (AMD EPYC), summing to 3.7 min.", "r²SCAN single point (16 atoms, 180 k-points, spin-polarised, light settings): 3.5 min on 16 vCPUs (AMD EPYC).", "r²SCAN single point with band energies (16 atoms, 448 k-points, bands at 207 k-points, spin-polarised): 43 s on 16 vCPUs (AMD EPYC).", "Together these used 4.2 vCPU-hours."]}}